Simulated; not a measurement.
{"formula": "GaSe", "space_group": "P6_3/mmc", "property": "point defect", "of": {"defect": "Sb on Se's site"}, "method": {"name": "r²SCAN+rVV10 supercell at one k-point, searched from several starting structures in PBEsol, corrected for its size, and set against HSE06's band edges", "program": "VASP 6.6.1, with our DFT code for the band edges and the permittivity, and pydefect 0.10.1 for the correction", "known_error": "Twenty-four acceptors' levels were 0.26 eV from measured ones on average, and mostly too deep; formation energies were 0.5 eV off for Schottky and Frenkel pairs, nearly all in halides, and a like calculation of neutral oxygen vacancies was 0.8 eV off."}, "notes": ["Charges from +1 to −1 were calculated, in a supercell of 56 atoms whose images lie 9.9 Å apart. There, at one mean-value k-point, away from Γ, VASP relaxed seven defect structures with PBEsol, and then, with r²SCAN+rVV10, the best at each charge that the defect held. A relaxation stops, often at its first step in the second functional, once it is predicted to gain under 4 meV more in the first or 8 meV in the second, and that gain is counted. One that runs out of steps may have up to 50 meV left. The size correction (after Kumagai and Oba) uses a static permittivity of 6.0 to 10.3 by axis.", "The remaining notes are on the crystal's structure and ground state.", "The gap in r²SCAN+rVV10 is typically 20 to 30% too narrow, by our tests."], "caution": "Some of these results are doubtful; see the notes after them.", "structure": {"cell": {"a": 3.754, "c": 16.115}, "sites": [["Ga", "4f", "1/3", "2/3", 0.1745], ["Se", "4f", "1/3", "2/3", 0.6027]], "relaxed_in": "r²SCAN+rVV10", "starting_structure": "a measured one from the Crystallography Open Database"}, "values": {"host_band_gap_eV": 1.88, "stable_charges": [0, -1], "transition_levels": [{"charges": "0/-1", "above_valence_band_eV": 0.25, "below_conduction_band_eV": 1.63}], "formation_energy_with_fermi_level_at_valence_band_top_eV": {"+1": 1.92, "0": 1.33, "-1": 1.58}, "formation_energy_with_fermi_level_in_mid_gap_eV": 0.64, "growth_for_these_energies": {"favours_the_defect": "most", "chemical_potentials_from_elements_at_0_K_eV": {"Sb": -0.41, "Se": -1.35}, "in_equilibrium_with": ["solid GaSb from the Materials Project"]}, "unpaired_electrons": {"0": 1, "-1": 0}, "capture_of_a_carrier": {"charge_before": 0, "captures": "electron", "zero_phonon_line_eV": 1.63, "relaxation_energy_eV": 0.26, "mean_phonon_energy_meV": 18, "huang_rhys_factor": 14.2, "classical_barrier_to_nonradiative_capture_eV": 1.78, "emission_peak_if_radiative_eV": 1.37, "emission_width_at_300_K_eV": 0.28}}, "ground_state": {"method": "r²SCAN+rVV10", "program": "our DFT code", "energy_above_hull_meV_per_atom": 0, "magnetic_order": "none"}, "notes_on_the_results": {"notes": ["Aligned by the mean electrostatic potential, HSE06's valence-band top lies 0.19 eV below r²SCAN+rVV10's, and its conduction-band bottom 0.26 eV above r²SCAN+rVV10's, whose gap is 1.44 eV with the supercell's settings. Unless it is said below, a deep level stays put while those edges move, so its depth changes by that edge's shift.", "At a charge of −1, it has 3 Ga at 2.58 Å, where Se had 3 Ga at 2.46 Å, and lies 0.3 Å off the site. At a charge of 0, with one unpaired electron and 37% of the atoms' spin on one Sb, it has 3 Ga at 2.58 Å, where Se had 3 Ga at 2.46 Å.", "At a charge of 0 the defect can capture an electron from the conduction-band bottom, which frees 1.63 eV. The atoms then move, by 3.8 amu^½ Å in mass-weighted distance, and give 0.26 eV to phonons, so the emission peaks at 1.37 eV. Of that relaxation, 0.06 eV is the correction for the cell's size, mostly for the ions' polarisation beyond it. The motion and its forces are only those within the cell. By the forces that set off that motion, the phonons' mean energy is 18 meV, and so the Huang–Rhys factor is 14. That makes the band 0.16 eV wide at half its height in the cold, and 0.28 eV at 300 K. The two states' parabolas cross 1.8 eV up, which is the classical barrier to capture without light. Any error in HSE06's gap passes into these energies. Stiff modes rule the phonons' mean energy, so the Huang–Rhys factor is a lower bound. In our tests in GaN, this method's emission peaks were 0.15 to 0.9 eV too low.", "With the Fermi level less than 0.30 eV below the conduction-band bottom its energy is below zero, so it would form until it had pushed the Fermi level back.", "At a charge of +1, where it isn't stable, the last carriers may be the band's own, which only so small a cell holds near the defect. Only the nearest neighbours are listed, so longer bonds may be left out."]}, "run_times": {"this_property": ["Our DFT code, r²SCAN single point, 2 runs (8 atoms): 7 s (72 k-points) and 7 s (300 k-points) on 4 vCPUs (AMD EPYC).", "Our DFT code, r²SCAN single point with band energies, 3 runs (8 atoms): from 6 s (72 k-points, bands at 8 k-points) to 11 s (72 k-points, bands at 56 k-points) on 4 vCPUs (AMD EPYC), summing to 23 s.", "Our DFT code, HSE06 single point with band energies (8 atoms, 98 k-points, bands at 3 k-points): 51 s on 16 vCPUs (AMD EPYC).", "Our DFT code, r²SCAN DFPT Γ-point phonons, permittivity and Born charges with their ground state (8 atoms, 128 k-points, 432-point k-mesh for the density and further k-points of its own for the field's response): 32 s on 16 vCPUs (AMD EPYC).", "pydefect, finite-size charge corrections, 8 runs: 2 to 3 s each on 4 vCPUs (AMD EPYC), summing to 21 s.", "Its runs, timed or not, include those on the perfect crystal, and any on an element, but not those behind its hull of competing phases."]}}